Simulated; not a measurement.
{"formula": "Y2Ga", "space_group": "I4/mcm", "property": "electric field gradients and quadrupole couplings", "method": {"name": "r²SCAN", "program": "dft", "known_error": "These runs use the DFT code's usual PAW data, as the ground state did."}, "notes": ["The gradients are for atoms at rest. Vzz is the tensor's principal value of largest size. A coupling is the size of eQVzz/h, for the isotope's tabulated quadrupole moment Q (Stone, IAEA, INDC(NDS)-0833, 2021).", "The gradients are those of the magnetic state, whose order, uneven filling of the orbitals or slight distortion can give a site a gradient or an asymmetry that the structure's symmetry forbids. Where it makes a site's atoms differ, the largest is given. An NQR line leaves out the hyperfine field of that order, which would split it.", "The remaining notes are on the crystal's structure and ground state.", "r²SCAN can give a metal moments that are too large, or that the real one lacks, and can choose the wrong order."], "caution": "Some of these results are doubtful; see the notes after them.", "structure": {"cell": {"a": 7.147, "c": 6.435}, "sites": [["Y", "8h", 0.1765, 0.6765, 0], ["Ga", "4a", 0, 0, 0.25]], "relaxed_in": "r²SCAN", "starting_structure": "a calculated one from the Alexandria database"}, "values": {"sites": {"Y": {"Vzz_1e21_V_per_m2": 6.26, "asymmetry": 0.55}, "Ga": {"Vzz_1e21_V_per_m2": 7.27, "asymmetry": 0.0, "Vzz_axis": "along c (towards a neighbouring Ga)", "isotope": "69Ga", "quadrupole_coupling_size_MHz": 30.0, "highest_NQR_line_MHz": 15.0}}}, "ground_state": {"method": "r²SCAN", "program": "dft", "energy_above_hull_meV_per_atom": 60, "magnetic_order": "antiferromagnetic"}, "notes_on_the_results": {"notes": ["At Y, a coarser mesh of k-points may change the gradient by up to a quarter, or by 0.04 × 10²¹ V/m² where it is small.", "The remaining notes are on the crystal's structure and ground state.", "Another structure of this formula, one built by analogy with a form of Y₂Al, in space group Pnma, lies 23 meV per atom below the crystal."]}, "run_times": {"this_property": ["r²SCAN single point with electric field gradients (6 atoms, 14×14×14 k-mesh, spin-polarised): 3.1 min on 4 vCPUs (Intel Xeon).", "r²SCAN single point with electric field gradients on a coarser k-mesh as a check, 2 runs (6 atoms, 11×11×11 k-mesh, spin-polarised): 3.1 to 3.8 min each on 4 vCPUs (Intel Xeon).", "r²SCAN search for the lowest filling of the orbitals with electric field gradients on a coarser k-mesh as a check (6 atoms, 11×11×11 k-mesh, spin-polarised): 4.9 min on 4 vCPUs (Intel Xeon).", "Together these used 60 vCPU-minutes."]}}